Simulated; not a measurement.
{"formula": "ZnGa8", "space_group": "I4/mmm", "property": "orbital make-up of the electronic states", "method": {"name": "r²SCAN, with Löwdin's projections of the states", "program": "our DFT code", "known_error": "In our tests on 61 crystals, our DFT code and VASP agreed within 0.05 eV on a centre and 1 point on a share nine times in ten, but another choice of orbitals often changes a share by 10 to 60% of itself, and typically moves a centre by 0.1 eV, or by 0.3 for an early metal's d and 0.7 for a metal's p."}, "notes": ["Our DFT code projects the states on free atoms' orbitals, made orthogonal by Löwdin's method, and our own script averages over energy, so counts and shares are approximate.", "A shell's centre is the mean energy of the middle 80% of its filled states, over all its element's atoms, and its marks are the means around their 10% and 90% points. Its count includes its share of the bonds, so a formally empty shell has one too.", "In our tests against measurement (in arXiv:1505.05245 and arXiv:2007.11150), r²SCAN put the d states of Zn and Cd 1.6 to 3.2 eV too high.", "Energies are from the Fermi level, and states are counted down to −17 eV. A shell may have gaps between its marks, so its centre is a mean and needn't be a level. Weight in a distant band can pull a mark far out, and the centre too.", "Densities of states are of both spins, and are converged to about 5%, except beside narrow peaks and in dips. Those at the Fermi level are averaged over about 0.1 eV, so beside a steep edge they take in its tail.", "The rest of the states lies in shells that aren't named, such as most elements' outer s, or in no orbital, as between the atoms. Most metals' empty p shells aren't projected on, so their neighbours' counts and shares take in part of that weight."], "structure": {"cell": {"a": 8.733, "c": 4.11}, "sites": [["Zn", "2a", 0, 0, 0], ["Ga", "8h", 0.3366, 0.3366, 0], ["Ga", "8i", 0.33, 0, 0]], "relaxed_in": "r²SCAN", "starting_structure": "a guess, made by putting other elements into a known structure and scaling its cell"}, "values": {"filled_shells": {"Zn 3d": {"electrons_per_atom": 9.9, "centre_eV": -7.8, "lower_mark_eV": -8.1, "upper_mark_eV": -7.4}, "Ga 4s": {"electrons_per_atom": 1.2, "centre_eV": -5.3, "lower_mark_eV": -10.2, "upper_mark_eV": -1.0}, "Ga 4p": {"electrons_per_atom": 1.9, "centre_eV": -4.55, "lower_mark_eV": -9.5, "upper_mark_eV": -0.8}}, "states_at_the_fermi_level_per_eV_per_atom": 0.34, "mean_states_per_eV_per_atom_in_ranges_from_the_fermi_level": {"−1.5 to 0 eV": 0.35, "−0.3 to 0 eV": 0.31, "0 to 0.3 eV": 0.34, "0 to 1.5 eV": 0.37}, "shares_at_the_fermi_level_percent": {"Ga 4p": 60, "Ga 4s": 32, "the rest": 8}, "states_at_the_fermi_level_per_eV_per_atom_of_its_element": {"Zn 3d": 0.011, "Ga 4s": 0.13, "Ga 4p": 0.23}}, "ground_state": {"method": "r²SCAN", "program": "our DFT code", "energy_above_hull_meV_per_atom": 134, "magnetic_order": "none"}, "notes_on_the_results": {"notes": ["Within 1.5 eV of the Fermi level the density of states, per eV and atom and averaged over about 0.1 eV, is highest (0.42) at +1.30 eV. Within 1.5 eV of the Fermi level it is lowest (0.31) at −0.20 eV."]}, "run_times": {"this_property": ["Our DFT code, r²SCAN single point with density of states (9 atoms, 10×10×10 k-mesh, 18×18×18 k-mesh for the density of states): 28 s on 16 vCPUs (AMD EPYC)."]}}